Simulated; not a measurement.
{"formula": "SrRu2Al9", "space_group": "P6/mmm", "property": "orbital make-up of the electronic states", "method": {"name": "r²SCAN, with Löwdin's projections of the states", "program": "our DFT code", "known_error": "In our tests on 61 crystals, our DFT code and VASP agreed within 0.05 eV on a centre and 1 point on a share nine times in ten, but another choice of orbitals often changes a share by 10 to 60% of itself, and typically moves a centre by 0.1 eV, or by 0.3 for an early metal's d and 0.7 for a metal's p."}, "notes": ["Our DFT code projects the states on free atoms' orbitals, made orthogonal by Löwdin's method, and our own script averages over energy, so counts and shares are approximate.", "A shell's centre is the mean energy of the middle 80% of its filled states, over all its element's atoms, and its marks are the means around their 10% and 90% points. Its count includes its share of the bonds, so a formally empty shell has one too.", "Energies are from the Fermi level, and states are counted down to −12 eV, or −17 for Al 3p. A shell may have gaps between its marks, so its centre is a mean and needn't be a level. Weight in a distant band can pull a mark far out, and the centre too.", "Densities of states are of both spins, and are converged to about 5%, except beside narrow peaks and in dips. Those at the Fermi level are averaged over about 0.1 eV, so beside a steep edge they take in its tail.", "The rest of the states lies in shells that aren't named, such as most elements' outer s, or in no orbital, as between the atoms. Most metals' empty p shells aren't projected on, so their neighbours' counts and shares take in part of that weight.", "The empty d shell of Sr is projected on for the shares, and not for the counts.", "The d shell of Sr is wide enough to take in part of the neighbours' states, so its weight at the Fermi level can be too high."], "values": {"filled_shells": {"Ru 4d": {"electrons_per_atom": 7.8, "centre_eV": -2.73, "lower_mark_eV": -4.7, "upper_mark_eV": -0.8}, "Al 3p": {"electrons_per_atom": 2.1, "centre_eV": -3.12, "lower_mark_eV": -7.2, "upper_mark_eV": -0.5}}, "states_at_the_fermi_level_per_eV_per_atom": 0.35, "mean_states_per_eV_per_atom_in_ranges_from_the_fermi_level": {"−1.5 to 0 eV": 0.55, "−0.3 to 0 eV": 0.48, "0 to 0.3 eV": 0.23, "0 to 1.5 eV": 0.19}, "shares_at_the_fermi_level_percent": {"Al 3p": 66, "Ru 4d": 22, "Sr 4d": 4, "the rest": 9}, "states_at_the_fermi_level_per_eV_per_atom_of_its_element": {"Sr 4d": 0.15, "Ru 4d": 0.45, "Al 3p": 0.31}}, "structure": {"cell": {"a": 8.172, "c": 3.921}, "sites": [["Sr", "1a", 0, 0, 0], ["Ru", "2c", "1/3", "2/3", 0], ["Al", "3f", 0.5, 0, 0], ["Al", "6m", 0.2119, 0.4238, 0.5]], "relaxed_in": "r²SCAN", "starting_structure": "a calculated one from the Alexandria database"}, "ground_state": {"method": "r²SCAN", "program": "our DFT code", "energy_above_hull_meV_per_atom": 50, "magnetic_order": "none"}, "notes_on_the_results": {"notes": ["Within 1.5 eV of the Fermi level the density of states, per eV and atom and averaged over about 0.1 eV, is highest (0.70) at −0.75 eV. Within 1.5 eV of the Fermi level it is lowest (0.11) at +1.15 eV."]}, "run_times": {"this_property": ["Our DFT code, r²SCAN single point with density of states, 2 runs (12 atoms, 225 k-points, 1,700-point k-mesh for the density of states): 12 s each on 16 vCPUs (AMD EPYC).", "Of these, the runs added for the analysis of the shells (methods run: r²SCAN) used 3.2 vCPU-minutes.", "Of these, the runs added for the analysis of the Fermi level (methods run: r²SCAN) used 3.2 vCPU-minutes.", "A calculation may also rest on runs that weren't added for it."]}}